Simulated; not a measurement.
{"formula": "Na2NiH6", "space_group": "Fm-3m", "property": "effective masses", "method": {"name": "r²SCAN without spin–orbit coupling or phonons, as the bare bands' conductivity masses, averaged over each edge's carriers at 300 K", "program": "The DFT code and BoltzTraP2 26.3.1", "known_error": "We have no test on the edges of a gap that may lie between d levels, whose masses depend strongly on the functional."}, "notes": ["The distance to the next band is the least at one k-point, among the states within 0.1 eV of the edge.", "Coordinates of k are in the reciprocal axes of the conventional cell.", "The remaining notes are on the crystal's structure and ground state.", "The gap in r²SCAN is typically 20 to 30% too narrow, by our tests."], "values": {"electron_mass_mₑ": 0.54, "electron_density_of_states_mass_mₑ": 1.1, "effective_density_of_conduction_states_at_300_K_per_cm3": 3e+19, "conduction_bottom_at": "X", "distance_to_the_next_conduction_band_eV": 3.15, "hole_mass_mₑ": 1.7, "hole_density_of_states_mass_mₑ": 11, "effective_density_of_valence_states_at_300_K_per_cm3": 9.3e+20, "valence_top_at": "near k = (0.39, 0.39, 0)", "distance_to_the_next_valence_band_eV": 0.0}, "structure": {"cell": {"a": 7.034}, "sites": [["Na", "8c", 0.25, 0.25, 0.25], ["Ni", "4a", 0, 0, 0], ["H", "24e", 0.2118, 0, 0]], "relaxed_in": "r²SCAN", "starting_structure": "a calculated one from the Alexandria database"}, "ground_state": {"method": "r²SCAN", "program": "dft", "energy_above_hull_meV_per_atom": 0, "magnetic_order": "none"}, "run_times": {"this_property": ["r²SCAN single point with band energies, 5 runs (9 atoms, 5×5×5 k-mesh): from 2 s (bands at 1 k-point) to 6 s (bands at 247 k-points) on 4 vCPUs (AMD EPYC), summing to 19 s.", "r²SCAN single point with band energies, 2 runs (9 atoms, 5×5×5 k-mesh, bands at 320 k-points): 3 to 5 s each on 16 vCPUs.", "BoltzTraP2, band interpolation and Boltzmann transport (9 atoms, 7 bands, 465 irreducible k-points): 35 s on 4 vCPUs (AMD EPYC).", "Together these used 5.7 vCPU-minutes."]}}